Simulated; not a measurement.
{"material": "amorphous Al₀.₈Ta₀.₂O₁.₇ on Ge", "family": "amorphous insulators on silicon, germanium and other cubic channels", "design": {"channel": "Ge", "host": "Al", "guest": "Ta", "share": 0.2, "nitrogen": 0}, "what": "one periodic stack of amorphous Al₀.₈Ta₀.₂O₁.₇ and Ge(001), with two interfaces", "formula": "Al40Ta10Ge88O101", "method": "A stack is periodic, with two abrupt interfaces on Ge(001), and has no native oxide, interlayer, hydrogen or fixed charge. The insulator has just enough extra anions to take the electrons of the faces' cut bonds. The insulator was melted and quenched between the faces by the learned potential PET-MAD, with every mass set to 25 u, under restraints that keep the channel whole, its back bonds free of anions, the anions apart and the film unpolarised. Then r²SCAN relaxed it for up to about eight steps at one k-point, with the channel's inner planes held, and lined up the two sides by the potentials at their atoms. The insulator's edges are medians over 6 cells of the glass alone, which PET-MAD quenched and r²SCAN relaxed. They are from PBE0 with 1/ε∞ of exact exchange, in one snapshot of PET-MAD's zero-point and 300 K vibrations. The channel's edges are HSE06's at r²SCAN's lattice, with the valence edge raised as spin–orbit coupling raises r²SCAN's. The code is our DFT code, but for the channel's lattice and spin–orbit shift and the glass's ε∞, which are VASP's.", "check_against_measurements": {"summary": "This method failed its check, against internal photoemission from one group on 12 channels and photoemission from seven groups on silicon. Between channels, a change in the insulator's conduction edge over the channel's valence edge was 0.68 eV off (root mean square), where 0.5 was allowed and predicting no change gives 0.70. A change of insulator was 0.69 eV off for electrons, against 0.64, and 0.87 for holes, against 0.92. Without silica, both were about twice as far off as predicting no change. Against internal photoemission, the conduction edges of insulators other than silica lay 0.5 eV too low on silicon, on average, and 0.5 eV too high on germanium. Barriers for holes were 0.7 eV too high on average, and Al₂O₃'s and HfO₂'s on silicon 0.9 to 2.3 eV too high. Nine of the alloy channels weren't compared, SiGe among them. The channel's gap, which the barrier for electrons subtracts, is unchecked, as are the density, the permittivity and the bonds.", "properties": {}}, "caveats": ["The potential feels no long-range field, and it sets where the ions near the interface end up, and so the interface's dipole. Melting eight pairs again in r²SCAN moved their mean barriers by up to 0.7 eV, and the standard errors leave that out.", "A stack has a gap if r²SCAN gives it over 0.3 eV at its one k-point. The others are averaged in, and the mean is unsound if they are the majority.", "By our own rule, a cell is partly crystallised if its cations' strongest Bragg peak is over half a perfect crystal's. Glassy ones have 0.15 to 0.4 of it, and some lie between.", "The hybrid's gaps of these glasses can miss those of real films by about 2 eV either way. Silica's is 9.9 eV against a measured 8.9 (Afanas'ev and Stesmans, 2000)."], "against_photoemission": "This very pair wasn't compared. In the check's Al₂O₃ on Ge, the insulator's conduction edge over the channel's valence edge is 0.58 eV above one group's measured value, and the barrier for holes is 0.48 eV above what follows from that group's gap of the insulator. This design may miss by another amount.", "this_stack": {"electron_barrier_ev": 3.201, "hole_barrier_ev": 3.28, "r2scan_gap_at_one_k_point_ev": 0.878}, "mean_of_all_stacks": {"electron_barrier_ev": 2.494, "hole_barrier_ev": 3.984, "percent_with_a_gap": 100.0}, "partly_crystallised": false, "strongest_bragg_peak_of_the_cations": 0.242, "mean_atom_of_the_channel_faces": {"bonds_to_insulator_anions": 2.062, "bonds_to_insulator_cations": 0.062, "bonds_along_the_face": 0.0, "share_with_under_four_bonds": 0.0}, "largest_force_left_ev_angstrom": 0.053, "quench_ps": 13.8, "structure_from_learned_potential": {"lattice_angstrom": [[11.361, 0.0, 0.0], [0.0, 11.361, 0.0], [0.0, 0.0, 31.446]], "sites_fractional": [["Ge", 0.0056, 0.0102, 0.4591], ["Ge", 0.2732, 0.2606, 0.4545], ["Ge", 0.9769, 0.4898, 0.4493], ["Ge", 0.2469, 0.7648, 0.4542], ["Ge", 0.526, 0.0102, 0.4445], ["Ge", 0.7766, 0.2757, 0.4613], ["Ge", 0.4762, 0.4947, 0.4514], ["Ge", 0.7169, 0.7444, 0.4505], ["Ge", 0.1247, 0.3683, 0.4101], ["Ge", 0.3745, 0.1241, 0.4067], ["Ge", 0.1107, 0.8756, 0.4085], ["Ge", 0.3616, 0.6262, 0.4071], ["Ge", 0.6268, 0.3775, 0.4129], ["Ge", 0.8867, 0.1402, 0.4101], ["Ge", 0.6203, 0.8687, 0.3986], ["Ge", 0.8664, 0.6323, 0.4071], ["Ge", 0.0039, 0.2536, 0.3612], ["Ge", 0.2462, 0.9967, 0.3633], ["Ge", 0.997, 0.7488, 0.3616], ["Ge", 0.2437, 0.497, 0.3628], ["Ge", 0.5034, 0.2514, 0.3637], ["Ge", 0.7575, 0.0053, 0.3628], ["Ge", 0.49, 0.743, 0.3599], ["Ge", 0.7469, 0.4993, 0.3633], ["Ge", 0.125, 0.125, 0.3161], ["Ge", 0.375, 0.375, 0.3161], ["Ge", 0.125, 0.625, 0.3161], ["Ge", 0.375, 0.875, 0.3161], ["Ge", 0.625, 0.125, 0.3161], ["Ge", 0.875, 0.375, 0.3161], ["Ge", 0.625, 0.625, 0.3161], ["Ge", 0.875, 0.875, 0.3161], ["Ge", 0.0, 0.0, 0.271], ["Ge", 0.25, 0.25, 0.271], ["Ge", 0.0, 0.5, 0.271], ["Ge", 0.25, 0.75, 0.271], ["Ge", 0.5, 0.0, 0.271], ["Ge", 0.75, 0.25, 0.271], ["Ge", 0.5, 0.5, 0.271], ["Ge", 0.75, 0.75, 0.271], ["Ge", 0.125, 0.375, 0.2258], ["Ge", 0.375, 0.125, 0.2258], ["Ge", 0.125, 0.875, 0.2258], ["Ge", 0.375, 0.625, 0.2258], ["Ge", 0.625, 0.375, 0.2258], ["Ge", 0.875, 0.125, 0.2258], ["Ge", 0.625, 0.875, 0.2258], ["Ge", 0.875, 0.625, 0.2258], ["Ge", 0.0, 0.25, 0.1806], ["Ge", 0.25, 0.0, 0.1806], ["Ge", 0.0, 0.75, 0.1806], ["Ge", 0.25, 0.5, 0.1806], ["Ge", 0.5, 0.25, 0.1806], ["Ge", 0.75, 0.0, 0.1806], ["Ge", 0.5, 0.75, 0.1806], ["Ge", 0.75, 0.5, 0.1806], ["Ge", 0.125, 0.125, 0.1355], ["Ge", 0.375, 0.375, 0.1355], ["Ge", 0.125, 0.625, 0.1355], ["Ge", 0.375, 0.875, 0.1355], ["Ge", 0.625, 0.125, 0.1355], ["Ge", 0.875, 0.375, 0.1355], ["Ge", 0.625, 0.625, 0.1355], ["Ge", 0.875, 0.875, 0.1355], ["Ge", 0.0037, 0.002, 0.0863], ["Ge", 0.2533, 0.2466, 0.0891], ["Ge", 0.0024, 0.5004, 0.0899], ["Ge", 0.249, 0.7542, 0.0907], ["Ge", 0.4999, 0.0021, 0.0931], ["Ge", 0.7537, 0.2505, 0.091], ["Ge", 0.5066, 0.496, 0.0907], ["Ge", 0.7528, 0.7522, 0.0911], ["Ge", 0.1327, 0.3771, 0.0449], ["Ge", 0.3879, 0.1266, 0.0454], ["Ge", 0.1436, 0.8853, 0.0406], ["Ge", 0.3876, 0.6319, 0.0511], ["Ge", 0.6424, 0.3835, 0.0451], ["Ge", 0.8744, 0.1338, 0.0427], ["Ge", 0.6283, 0.8828, 0.0504], ["Ge", 0.8852, 0.6384, 0.0465], ["Ge", 0.9838, 0.2823, 0.0005], ["Ge", 0.3196, 0.9651, 0.9989], ["Ge", 0.0246, 0.7445, 0.0003], ["Ge", 0.2484, 0.5301, 0.0067], ["Ge", 0.5233, 0.2512, 0.0033], ["Ge", 0.7152, 0.0301, 0.0035], ["Ge", 0.5159, 0.7497, 0.0064], ["Ge", 0.777, 0.5093, 0.9987], ["O", 0.2005, 0.1615, 0.8899], ["O", 0.5637, 0.1933, 0.8024], ["Al", 0.2562, 0.2846, 0.8632], ["O", 0.7458, 0.9333, 0.9604], ["Al", 0.454, 0.3057, 0.7976], ["O", 0.124, 0.1965, 0.7824], ["O", 0.6934, 0.0581, 0.5636], ["Ta", 0.5698, 0.6191, 0.536], ["O", 0.3592, 0.4842, 0.695], ["O", 0.0107, 0.5688, 0.4973], ["O", 0.7789, 0.5501, 0.9428], ["O", 0.1323, 0.6288, 0.7115], ["Al", 0.0754, 0.5078, 0.8546], ["O", 0.6994, 0.0412, 0.6534], ["O", 0.39, 0.8183, 0.7153], ["O", 0.7409, 0.0986, 0.9027], ["O", 0.092, 0.9853, 0.9169], ["O", 0.5117, 0.7681, 0.5432], ["Al", 0.0683, 0.7639, 0.6951], ["O", 0.7607, 0.5304, 0.7842], ["Al", 0.6237, 0.0434, 0.8005], ["O", 0.1103, 0.3867, 0.7352], ["O", 0.7664, 0.2048, 0.511], ["O", 0.2745, 0.256, 0.6737], ["O", 0.643, 0.9494, 0.8481], ["O", 0.8578, 0.1608, 0.599], ["Al", 0.8009, 0.008, 0.6116], ["Al", 0.4162, 0.4455, 0.9277], ["O", 0.6674, 0.0506, 0.7463], ["Ta", 0.6825, 0.6482, 0.6799], ["O", 0.1333, 0.3637, 0.8439], ["Al", 0.2122, 0.1916, 0.6251], ["O", 0.6743, 0.4956, 0.6973], ["O", 0.3344, 0.2249, 0.8205], ["O", 0.9515, 0.0065, 0.6427], ["O", 0.9084, 0.4163, 0.9829], ["O", 0.3124, 0.6554, 0.6454], ["Al", 0.1037, 0.6945, 0.5538], ["O", 0.5853, 0.6908, 0.8107], ["Al", 0.3288, 0.0037, 0.6], ["Al", 0.7792, 0.446, 0.7343], ["O", 0.4648, 0.3956, 0.6391], ["O", 0.7143, 0.7324, 0.7294], ["O", 0.3696, 0.8515, 0.4688], ["Al", 0.9107, 0.4697, 0.9213], ["O", 0.0524, 0.5177, 0.7961], ["Al", 0.0595, 0.1362, 0.9101], ["O", 0.2039, 0.6008, 0.8659], ["O", 0.8868, 0.9985, 0.4956], ["Al", 0.1205, 0.4419, 0.595], ["O", 0.137, 0.634, 0.9863], ["O", 0.4989, 0.9201, 0.7965], ["O", 0.1795, 0.853, 0.6727], ["Al", 0.3314, 0.8055, 0.6626], ["Al", 0.9349, 0.1614, 0.6476], ["O", 0.3981, 0.902, 0.6296], ["Ta", 0.3603, 0.8916, 0.765], ["O", 0.0689, 0.2304, 0.652], ["O", 0.1983, 0.3113, 0.5859], ["O", 0.6041, 0.6614, 0.9741], ["Al", 0.0354, 0.843, 0.9058], ["Al", 0.7174, 0.6815, 0.7814], ["O", 0.8883, 0.8893, 0.884], ["O", 0.5062, 0.5528, 0.9033], ["O", 0.3776, 0.2861, 0.7473], ["Al", 0.5395, 0.559, 0.8452], ["O", 0.6272, 0.6346, 0.4726], ["O", 0.9165, 0.5105, 0.8642], ["O", 0.9675, 0.7756, 0.9507], ["O", 0.6878, 0.5667, 0.8666], ["O", 0.4127, 0.8465, 0.9815], ["O", 0.3752, 0.3755, 0.4495], ["Al", 0.071, 0.3515, 0.7907], ["O", 0.4548, 0.5392, 0.5051], ["Ta", 0.9678, 0.839, 0.8], ["Al", 0.88, 0.7524, 0.6085], ["O", 0.534, 0.9863, 0.5018], ["Ta", 0.8162, 0.2129, 0.8711], ["Al", 0.0784, 0.9169, 0.6303], ["Al", 0.4135, 0.3255, 0.6897], ["Al", 0.1754, 0.6095, 0.9264], ["Al", 0.4407, 0.5515, 0.6458], ["O", 0.5229, 0.5491, 0.5881], ["O", 0.7352, 0.5648, 0.5433], ["O", 0.6427, 0.7801, 0.8965], ["Al", 0.9874, 0.1457, 0.8046], ["O", 0.9696, 0.9984, 0.7931], ["O", 0.1815, 0.7662, 0.9149], ["O", 0.988, 0.7781, 0.6479], ["O", 0.0679, 0.8011, 0.8471], ["O", 0.7696, 0.1253, 0.8168], ["O", 0.8182, 0.8747, 0.587], ["O", 0.8697, 0.406, 0.4834], ["Al", 0.5539, 0.815, 0.8431], ["O", 0.1738, 0.7652, 0.5072], ["O", 0.0122, 0.7925, 0.7466], ["O", 0.4989, 0.4431, 0.8137], ["O", 0.724, 0.8402, 0.4956], ["O", 0.9278, 0.2887, 0.7999], ["O", 0.9663, 0.4246, 0.578], ["O", 0.9467, 0.6673, 0.5651], ["Al", 0.7072, 0.2544, 0.794], ["Al", 0.4323, 0.88, 0.5188], ["O", 0.7785, 0.6605, 0.6328], ["Al", 0.2755, 0.1831, 0.7705], ["O", 0.8393, 0.2073, 0.6872], ["O", 0.298, 0.5308, 0.952], ["O", 0.5439, 0.2293, 0.6894], ["Al", 0.534, 0.3824, 0.5895], ["O", 0.8588, 0.325, 0.9101], ["O", 0.4492, 0.3352, 0.5484], ["Al", 0.2338, 0.5581, 0.678], ["Ta", 0.8935, 0.5207, 0.5396], ["O", 0.821, 0.7734, 0.8069], ["O", 0.6759, 0.3348, 0.5849], ["O", 0.9712, 0.1445, 0.8641], ["O", 0.1677, 0.5695, 0.5715], ["Al", 0.7437, 0.2131, 0.5675], ["O", 0.1042, 0.8441, 0.5769], ["O", 0.3488, 0.1543, 0.5944], ["O", 0.6726, 0.0791, 0.454], ["O", 0.2955, 0.0362, 0.7553], ["O", 0.3537, 0.3638, 0.8902], ["O", 0.421, 0.739, 0.8593], ["O", 0.0327, 0.2102, 0.9559], ["O", 0.6179, 0.1383, 0.9817], ["O", 0.2867, 0.9281, 0.8641], ["O", 0.317, 0.9429, 0.5477], ["O", 0.7287, 0.3394, 0.8408], ["O", 0.1192, 0.0155, 0.4965], ["Ta", 0.259, 0.7651, 0.8554], ["Al", 0.7867, 0.4858, 0.8371], ["O", 0.9068, 0.5126, 0.7177], ["O", 0.5303, 0.6689, 0.6634], ["O", 0.0624, 0.5072, 0.9177], ["Al", 0.1402, 0.3317, 0.6846], ["Al", 0.644, 0.6255, 0.9191], ["Ta", 0.7246, 0.0055, 0.5075], ["Al", 0.245, 0.0183, 0.9048], ["Ta", 0.7397, 0.9232, 0.9005], ["Al", 0.0405, 0.5307, 0.7406], ["O", 0.7212, 0.3069, 0.7444], ["O", 0.4717, 0.3577, 0.9688], ["O", 0.1387, 0.4592, 0.6515], ["O", 0.18, 0.0358, 0.6172], ["Al", 0.3214, 0.2623, 0.554], ["O", 0.2518, 0.2235, 0.5064], ["O", 0.2577, 0.7882, 0.7937], ["Al", 0.1713, 0.913, 0.5322], ["Ta", 0.6842, 0.1485, 0.6979], ["O", 0.3157, 0.0407, 0.9517]]}, "structure_after_r2scan": {"lattice_angstrom": [[11.361, 0.0, 0.0], [0.0, 11.361, 0.0], [0.0, 0.0, 31.446]], "sites_fractional": [["Ge", 0.0036, 0.0071, 0.4566], ["Ge", 0.2718, 0.2629, 0.4517], ["Ge", 0.9761, 0.4912, 0.4467], ["Ge", 0.2449, 0.7615, 0.4509], ["Ge", 0.5206, 0.0108, 0.4424], ["Ge", 0.7758, 0.2702, 0.4588], ["Ge", 0.4777, 0.4926, 0.4483], ["Ge", 0.7088, 0.7413, 0.4485], ["Ge", 0.1233, 0.3702, 0.4091], ["Ge", 0.37, 0.1237, 0.4056], ["Ge", 0.1093, 0.8739, 0.4068], ["Ge", 0.3618, 0.6241, 0.406], ["Ge", 0.6276, 0.3751, 0.4122], ["Ge", 0.8892, 0.1405, 0.4096], ["Ge", 0.6176, 0.87, 0.3977], ["Ge", 0.8639, 0.6331, 0.4066], ["Ge", 0.0037, 0.2541, 0.36], ["Ge", 0.2453, 0.9951, 0.362], ["Ge", 0.9956, 0.7472, 0.3604], ["Ge", 0.2438, 0.4966, 0.3614], ["Ge", 0.5028, 0.2506, 0.3631], ["Ge", 0.7579, 0.0052, 0.3625], ["Ge", 0.4891, 0.7427, 0.3589], ["Ge", 0.7465, 0.4977, 0.3625], ["Ge", 0.125, 0.125, 0.3161], ["Ge", 0.375, 0.375, 0.3161], ["Ge", 0.125, 0.625, 0.3161], ["Ge", 0.375, 0.875, 0.3161], ["Ge", 0.625, 0.125, 0.3161], ["Ge", 0.875, 0.375, 0.3161], ["Ge", 0.625, 0.625, 0.3161], ["Ge", 0.875, 0.875, 0.3161], ["Ge", 0.0, 0.0, 0.271], ["Ge", 0.25, 0.25, 0.271], ["Ge", 0.0, 0.5, 0.271], ["Ge", 0.25, 0.75, 0.271], ["Ge", 0.5, 0.0, 0.271], ["Ge", 0.75, 0.25, 0.271], ["Ge", 0.5, 0.5, 0.271], ["Ge", 0.75, 0.75, 0.271], ["Ge", 0.125, 0.375, 0.2258], ["Ge", 0.375, 0.125, 0.2258], ["Ge", 0.125, 0.875, 0.2258], ["Ge", 0.375, 0.625, 0.2258], ["Ge", 0.625, 0.375, 0.2258], ["Ge", 0.875, 0.125, 0.2258], ["Ge", 0.625, 0.875, 0.2258], ["Ge", 0.875, 0.625, 0.2258], ["Ge", 0.0, 0.25, 0.1806], ["Ge", 0.25, 0.0, 0.1806], ["Ge", 0.0, 0.75, 0.1806], ["Ge", 0.25, 0.5, 0.1806], ["Ge", 0.5, 0.25, 0.1806], ["Ge", 0.75, 0.0, 0.1806], ["Ge", 0.5, 0.75, 0.1806], ["Ge", 0.75, 0.5, 0.1806], ["Ge", 0.125, 0.125, 0.1355], ["Ge", 0.375, 0.375, 0.1355], ["Ge", 0.125, 0.625, 0.1355], ["Ge", 0.375, 0.875, 0.1355], ["Ge", 0.625, 0.125, 0.1355], ["Ge", 0.875, 0.375, 0.1355], ["Ge", 0.625, 0.625, 0.1355], ["Ge", 0.875, 0.875, 0.1355], ["Ge", 0.0026, 0.0006, 0.0864], ["Ge", 0.2511, 0.2463, 0.0891], ["Ge", 0.0012, 0.4985, 0.0892], ["Ge", 0.2484, 0.7522, 0.0905], ["Ge", 0.5002, 0.0008, 0.093], ["Ge", 0.7534, 0.2496, 0.0903], ["Ge", 0.5051, 0.4959, 0.0906], ["Ge", 0.7522, 0.7512, 0.0908], ["Ge", 0.1263, 0.3704, 0.0428], ["Ge", 0.3839, 0.1232, 0.0456], ["Ge", 0.1376, 0.8791, 0.0399], ["Ge", 0.3815, 0.6266, 0.0493], ["Ge", 0.6364, 0.3789, 0.0443], ["Ge", 0.8693, 0.1267, 0.041], ["Ge", 0.6229, 0.8765, 0.0492], ["Ge", 0.8785, 0.6315, 0.0449], ["Ge", 0.9783, 0.2722, 0.9977], ["Ge", 0.3108, 0.9638, 0.9994], ["Ge", 0.0184, 0.7364, 0.9996], ["Ge", 0.2391, 0.5242, 0.0057], ["Ge", 0.5187, 0.2447, 0.003], ["Ge", 0.7071, 0.0235, 0.0016], ["Ge", 0.5058, 0.7475, 0.0047], ["Ge", 0.7725, 0.4984, 0.9971], ["O", 0.1897, 0.1421, 0.8856], ["O", 0.543, 0.1855, 0.7994], ["Al", 0.2413, 0.271, 0.8613], ["O", 0.7299, 0.9277, 0.9574], ["Al", 0.4371, 0.3023, 0.795], ["O", 0.114, 0.1821, 0.7786], ["O", 0.6895, 0.0517, 0.5607], ["Ta", 0.5631, 0.6111, 0.5335], ["O", 0.3485, 0.4713, 0.6912], ["O", 0.0079, 0.565, 0.496], ["O", 0.7632, 0.5367, 0.9409], ["O", 0.1202, 0.6122, 0.7081], ["Al", 0.0583, 0.4937, 0.8521], ["O", 0.6892, 0.027, 0.6507], ["O", 0.3763, 0.8022, 0.7127], ["O", 0.7372, 0.0875, 0.8971], ["O", 0.0819, 0.9695, 0.9156], ["O", 0.5038, 0.7598, 0.5407], ["Al", 0.0581, 0.7486, 0.6921], ["O", 0.745, 0.5208, 0.781], ["Al", 0.6059, 0.0342, 0.7982], ["O", 0.0949, 0.3704, 0.7321], ["O", 0.7678, 0.2023, 0.5093], ["O", 0.2651, 0.2429, 0.6701], ["O", 0.6273, 0.9398, 0.8454], ["O", 0.8516, 0.1484, 0.5981], ["Al", 0.7928, 0.9956, 0.6093], ["Al", 0.4033, 0.4312, 0.9265], ["O", 0.6474, 0.0381, 0.7434], ["Ta", 0.6739, 0.6333, 0.6757], ["O", 0.1172, 0.3491, 0.8421], ["Al", 0.2019, 0.1777, 0.6218], ["O", 0.661, 0.4813, 0.6934], ["O", 0.318, 0.2202, 0.817], ["O", 0.9433, 0.9908, 0.6408], ["O", 0.8975, 0.4031, 0.9794], ["O", 0.3025, 0.6426, 0.642], ["Al", 0.0946, 0.6795, 0.5485], ["O", 0.5747, 0.6858, 0.8059], ["Al", 0.3203, 0.9911, 0.5973], ["Al", 0.7637, 0.435, 0.7317], ["O", 0.4578, 0.3841, 0.6358], ["O", 0.705, 0.7197, 0.7247], ["O", 0.368, 0.8466, 0.4656], ["Al", 0.8947, 0.4567, 0.9182], ["O", 0.0376, 0.5004, 0.7931], ["Al", 0.049, 0.1199, 0.9075], ["O", 0.1893, 0.5855, 0.8627], ["O", 0.8773, 0.9903, 0.4894], ["Al", 0.111, 0.4288, 0.5917], ["O", 0.125, 0.6221, 0.9844], ["O", 0.4823, 0.91, 0.7942], ["O", 0.1691, 0.8382, 0.6694], ["Al", 0.3215, 0.7923, 0.6596], ["Al", 0.9261, 0.1448, 0.6471], ["O", 0.3887, 0.8908, 0.6276], ["Ta", 0.347, 0.8807, 0.7615], ["O", 0.0597, 0.2152, 0.6493], ["O", 0.19, 0.2984, 0.5828], ["O", 0.5916, 0.6599, 0.9716], ["Al", 0.022, 0.8288, 0.9041], ["Al", 0.7049, 0.6727, 0.7771], ["O", 0.8744, 0.8722, 0.8826], ["O", 0.4915, 0.5396, 0.9031], ["O", 0.3668, 0.2775, 0.7437], ["Al", 0.5151, 0.5594, 0.8436], ["O", 0.6151, 0.6314, 0.4687], ["O", 0.8987, 0.5019, 0.8611], ["O", 0.9575, 0.7653, 0.9503], ["O", 0.6675, 0.5609, 0.8639], ["O", 0.4025, 0.8458, 0.9808], ["O", 0.382, 0.3683, 0.4441], ["Al", 0.0572, 0.3359, 0.7885], ["O", 0.4505, 0.5278, 0.5027], ["Ta", 0.958, 0.8245, 0.7969], ["Al", 0.8706, 0.7386, 0.6054], ["O", 0.5279, 0.9819, 0.4995], ["Ta", 0.8112, 0.2026, 0.8644], ["Al", 0.069, 0.9016, 0.6271], ["Al", 0.4043, 0.3126, 0.6859], ["Al", 0.1614, 0.5932, 0.9245], ["Al", 0.4316, 0.5389, 0.6429], ["O", 0.5168, 0.5382, 0.585], ["O", 0.7277, 0.5542, 0.538], ["O", 0.6243, 0.7715, 0.8935], ["Al", 0.9845, 0.1266, 0.8025], ["O", 0.9544, 0.9834, 0.7889], ["O", 0.1672, 0.7486, 0.9125], ["O", 0.9783, 0.7626, 0.6448], ["O", 0.0578, 0.7906, 0.8449], ["O", 0.7471, 0.1152, 0.8132], ["O", 0.8106, 0.8627, 0.5844], ["O", 0.8679, 0.4037, 0.479], ["Al", 0.5405, 0.8048, 0.8401], ["O", 0.1696, 0.7557, 0.5035], ["O", 0.004, 0.7768, 0.7438], ["O", 0.4784, 0.4397, 0.8122], ["O", 0.715, 0.8341, 0.4943], ["O", 0.9176, 0.2664, 0.801], ["O", 0.9573, 0.411, 0.5742], ["O", 0.9381, 0.6558, 0.5621], ["Al", 0.6853, 0.245, 0.7913], ["Al", 0.4277, 0.873, 0.5161], ["O", 0.769, 0.6443, 0.6281], ["Al", 0.2663, 0.1733, 0.7666], ["O", 0.8304, 0.1886, 0.6868], ["O", 0.2846, 0.5171, 0.9506], ["O", 0.5333, 0.2154, 0.6855], ["Al", 0.5304, 0.3723, 0.5869], ["O", 0.851, 0.3113, 0.9052], ["O", 0.4466, 0.3211, 0.5461], ["Al", 0.2232, 0.5451, 0.6744], ["Ta", 0.886, 0.5098, 0.5363], ["O", 0.8119, 0.7596, 0.8032], ["O", 0.6737, 0.3272, 0.5832], ["O", 0.9631, 0.122, 0.8607], ["O", 0.1587, 0.5562, 0.5682], ["Al", 0.7424, 0.2058, 0.5657], ["O", 0.096, 0.8283, 0.5736], ["O", 0.3399, 0.1417, 0.5916], ["O", 0.6647, 0.0821, 0.4527], ["O", 0.2855, 0.0265, 0.7511], ["O", 0.3345, 0.3497, 0.8903], ["O", 0.4103, 0.7094, 0.8536], ["O", 0.0249, 0.2001, 0.9524], ["O", 0.6115, 0.1325, 0.9801], ["O", 0.2869, 0.9055, 0.8672], ["O", 0.3102, 0.9315, 0.5449], ["O", 0.7168, 0.3308, 0.8368], ["O", 0.1112, 0.0066, 0.4961], ["Ta", 0.2465, 0.7481, 0.8533], ["Al", 0.7659, 0.4796, 0.8348], ["O", 0.8922, 0.5001, 0.7148], ["O", 0.5216, 0.6569, 0.6596], ["O", 0.0464, 0.495, 0.9145], ["Al", 0.1306, 0.3173, 0.6816], ["Al", 0.6277, 0.6163, 0.9173], ["Ta", 0.7173, 0.0003, 0.5046], ["Al", 0.2355, 0.0025, 0.9047], ["Ta", 0.7259, 0.9141, 0.8977], ["Al", 0.027, 0.515, 0.7374], ["O", 0.7075, 0.2954, 0.7418], ["O", 0.4636, 0.3463, 0.9673], ["O", 0.1288, 0.4447, 0.6482], ["O", 0.1702, 0.0214, 0.6134], ["Al", 0.3164, 0.252, 0.5518], ["O", 0.2486, 0.221, 0.5031], ["O", 0.2422, 0.7842, 0.7924], ["Al", 0.1641, 0.9009, 0.5302], ["Ta", 0.6723, 0.1339, 0.6954], ["O", 0.2995, 0.0378, 0.952]]}, "definitions": "The barrier for holes is the channel's valence edge less the insulator's, and that for electrons is the insulator's conduction edge less the channel's. By our own rule, the glass's valence edge passes over one filled level for every 20 anions, which in oxides usually puts it 0.2 to 0.7 eV under the highest, and with nitrogen can put it further. Its conduction edge passes over up to as many empty levels that are spread over fewer than ten atoms.", "run_times": ["r²SCAN and HSE06 on the channel's crystal in our DFT code (8 atoms): 44 s on 16 vCPUs (Intel Xeon).", "melt, quench and vibrations of the glass with PET-MAD, 6 runs (119 atoms): 1,177 to 2,408 s each on 4 vCPUs (AMD EPYC, Intel Xeon).", "r²SCAN relaxation of the glass in our DFT code, 6 runs (119 atoms): 113 to 443 s each on 16 vCPUs (AMD EPYC, Intel Xeon).", "levels of the glass in our DFT code, once with HSE06 and twice with dielectric-dependent PBE0, 6 runs (119 atoms): 193 to 352 s each on 16 vCPUs (AMD EPYC, Intel Xeon).", "melt and quench of the insulator on the channel with PET-MAD, 10 runs (239 atoms): 634 to 2,091 s each on 16 vCPUs (AMD EPYC, Intel Xeon).", "r²SCAN relaxation of the stack in our DFT code, 10 runs (239 atoms): 152 to 1,148 s each on 16 vCPUs (AMD EPYC, Intel Xeon)."]}